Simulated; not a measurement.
{"formula": "CrNiAs", "space_group": "P-62m", "property": "magnetocrystalline anisotropy and orbital moments", "method": {"name": "r²SCAN with spin–orbit coupling, in the projected form, by second variation, summed by tetrahedra, without the spins' canting", "program": "dft", "known_error": "On 20 ferromagnetic metals in our tests, given their measured structures and orders, it had the measured easy direction for 16 and the anisotropy constant within a factor of two for 10, but another order can reverse its sign. r²SCAN has no unique form for spins that can tilt. On 60 random magnets with small cells, in the DFT code but with smearing, older PAW data and coarser k-meshes, the spin–orbit part in its multicollinear form, which we trust less, differed from the projected form's by a median of 21%, and had the other sign for 6."}, "notes": ["The anisotropy is for 0 K, and includes the dipolar energy. We haven't tested the orbital moments against measurements.", "An element's sites are numbered as they come in the structure.", "The remaining notes are on the crystal's structure and ground state.", "r²SCAN can give a metal moments that are too large, or that the real one lacks, and can choose the wrong order.", "r²SCAN's large moments on Cr made several metals' volumes over 5% too large in our tests."], "values": {"anisotropy_constant_MJ_per_m3": -0.23, "anisotropy_energy_meV_per_magnetic_atom": -0.057, "easy_plane_at_right_angles_to": "c", "direction_is_clear_of_the_k_point_error": true, "field_that_turns_it_out_of_the_plane_T": 0.63, "spin_magnetisation_T": 0.91, "orbital_moments_μB": {"spins along c": {"Cr": -0.005, "Ni": 0.013, "As1": 0.002, "As2": 0.004}, "spins along a": {"Cr": -0.01, "Ni": 0.012, "As1": 0.003, "As2": 0.003}}}, "measured": ["Measured: net moment 0.37 μB/atom (at 4.2 K, from magnetisation, by an Arrott plot, on a polycrystal)."], "structure": {"cell": {"a": 6.203, "c": 3.639}, "sites": [["Cr", "3f", 0.4064, 0, 0], ["Ni", "3g", 0.746, 0, 0.5], ["As", "1a", 0, 0, 0], ["As", "2d", "1/3", "2/3", 0.5]], "relaxed_in": "r²SCAN", "starting_structure": "a measured one from the Crystallography Open Database"}, "ground_state": {"method": "r²SCAN", "program": "dft", "energy_above_hull_meV_per_atom": 0, "magnetic_order": "ferromagnetic"}, "notes_on_the_results": {"notes": ["Spin–orbit coupling is added to the collinear state by second variation. In r²SCAN the spin moments within atomic spheres are Cr 3.19, Ni −0.18, As1 −0.12, As2 −0.14 μB.", "The spins lie in the plane at right angles to c. Along c they cost 0.057 meV per magnetic atom more, so K = −0.225 MJ/m³, to within about 0.026 from the k-points and how they are summed.", "In meV per magnetic atom, the energy along a less that along c is made of −0.0320 from spin–orbit coupling in second variation with smearing, −0.0068 from removing the smearing and −0.0180 from the dipolar fields between the atoms (without a sample's shape). Half the change in each element's spin–orbit energy is Cr −0.0511, Ni +0.0159, As +0.0008. That splits what two elements cause together equally between them, and would add up to the first part if second order were exact.", "Orbital moments are means over a site's atoms, projected on orthogonalised (Löwdin) atomic orbitals, in second variation, and positive where parallel to the atom's spin.", "As a magnet it has no easy axis, and so no magnetic hardness.", "The dipolar part is summed over the spin density of the run without spin–orbit coupling. It leaves out each atom's field on itself, taking an atom to be all the points that lie nearest to it. With touching spheres as the atoms, it would be −0.0195 meV per magnetic atom, in place of −0.0180.", "In its projected form, r²SCAN sees the spin density only along the direction that is being tested, so a tilt of the spins away from that direction has no exchange field. Symmetry lets the spins cant when they lie along some of these directions. The projected form leaves out the energy of that canting, which can exceed the whole anisotropy, and reverse its sign.", "The finest k-mesh has 2,880 points. The directions' energies are summed on it by tetrahedra, which have no smearing but converge more slowly with the k-mesh. The density, the spin and orbital moments and the elements' shares have a Gaussian smearing of 0.1 eV. The PAW data and the cutoff, of 528 eV, are the defaults of the DFT code."]}, "run_times": {"this_property": ["r²SCAN single point (9 atoms, 360 k-points, spin-polarised): 66 s on 4 vCPUs (Intel Xeon).", "NumPy and SciPy, dipolar sum over the spin density: 8 s on 4 vCPUs (Intel Xeon).", "r²SCAN single point with force-theorem magnetic anisotropy, continued from the converged state (9 atoms, 360 k-points, 2,880-point k-mesh for the non-self-consistent bands, spin-polarised): 8.3 min on 4 vCPUs (Intel Xeon).", "Together these used 38 vCPU-minutes."]}}